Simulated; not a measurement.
{"formula": "BaAg2SnS4", "space_group": "I222", "property": "the band gap in LAK, TASK, mTASK or HLE17, semilocal stand-ins for a hybrid", "method": {"name": "a meta-GGA made for gaps, starting from the crystal as relaxed in r²SCAN", "program": "VASP 6.6.1", "settings": {"functional": "HLE17"}, "run_in": "HLE17", "in_general": "Each meta-GGA is self-consistent on the ground state's structure and magnetic order, without spin–orbit coupling. In our tests against measured gaps, mean errors for s–p semiconductors and wide-gap insulators were: TASK +0.1 and −0.5 eV, mTASK +0.4 and +0.5, LAK −0.2 and −2.4, HLE17 −0.3 and −1.7, and r²SCAN −0.6 and −2.5. All were low for oxides with empty d shells, and TASK averaged −0.7 in oxides and fluorides. VASP gives the levels, and our own scripts find the band edges. Any check in GPAW calls Libxc through a wrapper of our own for LAK and HLE17, and makes some of its PAW files afresh.", "caveats": ["HLE17's authors scaled its exchange and correlation empirically, partly to match semiconductors' measured band gaps, and this crystal may have been among those used."]}, "values": {"band_gap_in_HLE17_in_eV": 1.17, "excess_of_the_least_direct_gap_over_the_band_gap_in_HLE17_in_eV": 0.46}, "structure": {"cell": {"a": 6.862, "b": 7.232, "c": 8.188}, "sites": [["Ag", "4i", 0, 0, 0.3134], ["Ba", "2b", 0.5, 0, 0], ["Sn", "2d", 0, 0.5, 0], ["S", "8k", 0.2031, 0.3088, 0.1701]], "relaxed_in": "r²SCAN", "starting_structure": "a measured one from the Crystallography Open Database"}, "notes_on_the_results": {"notes": ["Band gap in HLE17, by VASP, on the structure that r²SCAN gave: 1.17 eV, indirect, from the zone-boundary point k = (0, 0, 1) to Γ. The least direct gap is 1.63 eV, at the zone-boundary point k = (0, 0, 1). Here k is in the reciprocal axes of the conventional cell.", "Band gap in r²SCAN itself, by our DFT code in the ground state: 0.82 eV, indirect, from the zone-boundary point k = (0, 0, 1) to Γ."]}, "run_times": {"this_calculation": ["VASP, HLE17 ground state and band-edge search (8 atoms, 96 k-points): 3.5 min on 16 vCPUs (AMD EPYC)."]}}